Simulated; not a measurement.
{"formula": "BeCdSn2As4", "space_group": "I-4", "property": "point defect", "of": {"defect": "interstitial H"}, "method": {"name": "r²SCAN+rVV10 supercell at one k-point, searched from several starting structures in PBEsol, corrected for its size, and set against HSE06's band edges", "program": "VASP 6.6.1, with our DFT code for the band edges and the permittivity, and pydefect 0.10.1 for the correction", "known_error": "Hydrogen's levels were 0.07 eV from measured ones on average in eight semiconductors; formation energies were 0.5 eV off for Schottky and Frenkel pairs, nearly all in halides, and a like calculation of neutral oxygen vacancies was 0.8 eV off."}, "notes": ["H₂ is taken as no richer than at 1000 K and 1 bar, and all else is at 0 K.", "Only its likeliest places were calculated, so a lower one may have been missed. Only the nearest neighbours are listed, so longer bonds may be left out.", "The remaining notes are on the crystal's structure and ground state.", "With spin–orbit coupling a gap in r²SCAN+rVV10 is usually too narrow, so it needn't be nearer the real one than the gap without."], "caution": "Some of these results are doubtful; see the notes after them.", "values": {"host_band_gap_eV": 0.83, "stable_charges": [1, -1], "transition_levels": [{"charges": "+1/-1", "above_valence_band_eV": 0.63, "below_conduction_band_eV": 0.21}], "formation_energy_with_fermi_level_at_valence_band_top_eV": {"+1": 1.19, "-1": 2.44}, "formation_energy_with_fermi_level_in_mid_gap_eV": 1.6, "growth_for_these_energies": {"favours_the_defect": "most", "chemical_potentials_from_elements_at_0_K_eV": {"H": -0.71}, "in_equilibrium_with": ["H₂ gas at 1000 K and 1 bar"]}}, "structure": {"cell": {"a": 5.817, "c": 11.733}, "sites": [["Be", "2a", 0, 0, 0], ["Cd", "2c", 0, 0.5, 0.25], ["Sn", "2b", 0, 0, 0.5], ["Sn", "2d", 0, 0.5, 0.75], ["As", "8g", 0.2238, 0.2248, 0.8854]], "relaxed_in": "r²SCAN+rVV10", "starting_structure": "a calculated one from the Open Quantum Materials Database"}, "ground_state": {"method": "r²SCAN+rVV10", "program": "our DFT code", "energy_above_hull_meV_per_atom": 22, "magnetic_order": "none"}, "notes_on_the_results": {"notes": ["Charges from +1 to −1 were calculated, in a supercell of 48 atoms whose images lie 10.9 Å apart. There, at one mean-value k-point, away from Γ, VASP relaxed ten defect structures with PBEsol, and then, with r²SCAN+rVV10, the best at each charge that the defect held. A relaxation stops, often at its first step in the second functional, once it is predicted to gain under 4 meV more in the first or 8 meV in the second, and that gain is counted. One that runs out of steps may have up to 50 meV left. The size correction (after Kumagai and Oba) uses a static permittivity of 13.9 to 14.1 by axis, from our DFT code's perturbation theory with r²SCAN. That functional gives this crystal a direct gap of only 0.51 eV, so the permittivity is a rough one, from a coarse k-mesh that avoids the points of high symmetry.", "Aligned by the mean electrostatic potential, HSE06's valence-band top lies 0.17 eV below r²SCAN+rVV10's, and its conduction-band bottom 0.19 eV above r²SCAN+rVV10's, whose gap is 0.48 eV with the supercell's settings. These values leave out spin–orbit coupling, which narrows the ground state's gap by 0.10 eV. Unless it is said below, a deep level stays put while those edges move, so its depth changes by that edge's shift.", "The level (+1/−1) takes more than one electron at once (negative U), and there the charge 0 lies 0.20 eV higher by a hydrogen-like estimate.", "At a charge of +1, it has 1 As at 1.52 Å. At a charge of −1, it has 1 As at 1.53 Å, and one As atom has moved 0.8 Å towards it.", "The remaining notes are on the crystal's structure and ground state.", "In r²SCAN+rVV10, a gap as narrow as this crystal's is often half the real one, or less."]}, "run_times": {"this_property": ["Our DFT code, r²SCAN single point, 2 runs (8 atoms): 9 s (4×4×4 k-mesh) and 15 s (200 k-points) on 4 vCPUs (AMD EPYC).", "Our DFT code, r²SCAN single point with band energies, 2 runs (8 atoms, 128 k-points): 10 s (bands at 3 k-points) and 24 s (bands at 97 k-points) on 4 vCPUs (AMD EPYC).", "Our DFT code, HSE06 single point with band energies (8 atoms, 75 k-points, bands at 1 k-point): 44 s on 16 vCPUs (AMD EPYC).", "Our DFT code, r²SCAN single point with band energies (8 atoms, 5×5×5 k-mesh, bands at 4 k-points): 15 s on 4 vCPUs (AMD EPYC).", "Our DFT code, r²SCAN DFPT permittivity and Born charges with their ground state (8 atoms, 4×4×4 k-mesh): 3.2 min on 16 vCPUs (AMD EPYC).", "Our DFT code, r²SCAN DFPT Γ-point phonons with their ground state (8 atoms, 4×4×4 k-mesh): 11 min on 16 vCPUs (AMD EPYC).", "pydefect, finite-size charge corrections, 15 runs: 2 to 3 s each on 4 vCPUs (AMD EPYC), summing to 35 s.", "Its runs, timed or not, include those on the perfect crystal, and any on an element, but not those behind its hull of competing phases."]}}